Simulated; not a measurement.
{"formula": "Ta2Al", "space_group": "P4_2/mnm", "property": "relaxed structure and ground state", "method": {"name": "BLYP", "program": "dft", "in_general": "The crystal is relaxed with density functional theory in a plane-wave PAW code, using BLYP, a GGA functional, with spin. DFT starts from a learned potential's guess (PET-MAD or PET-OMat) where that lies near the starting structure, and from the starting structure too where the guess goes far. A few collinear magnetic orders are tried wherever a moment survives, and the relaxation keeps the starting symmetry unless such an order lowers it. All this is at 0 K, for perfectly ordered crystals, without zero-point energy, spin–orbit coupling, a Hubbard U or long-range dispersion forces."}, "structure": {"cell": {"a": 10.036, "c": 5.271}, "sites": [["Ta", "4f", 0.398, 0.398, 0], ["Ta", "8i", 0.1292, 0.4641, 0], ["Ta", "8j", 0.1814, 0.1814, 0.2518], ["Al", "2a", 0, 0, 0], ["Al", "8i", 0.0667, 0.7367, 0]], "relaxed_in": "BLYP", "starting_structure": "a calculated one from the Materials Project", "before_relaxation": {"space_group": "P4_2/mnm", "cell": {"a": 9.905, "c": 5.195}, "sites": [["Ta", "4f", 0.398, 0.398, 0], ["Ta", "8i", 0.1292, 0.4642, 0], ["Ta", "8j", 0.1814, 0.1814, 0.2518], ["Al", "2a", 0, 0, 0], ["Al", "8i", 0.0664, 0.7376, 0]]}}, "values": {"volume_Å3_per_atom": 17.7, "density_g_per_cm3": 12.16, "formation_energy_eV_per_atom": -0.23, "band_gap_eV": 0.0, "magnetic_order": "none"}, "notes_on_the_results": {"notes": ["Relaxed Ta₂Al: space group P4_2/mnm, 30 atoms in the primitive cell, 17.70 Å³ per atom, 12.16 g/cm³", "Neighbours: Ta1 has 9 Ta at 2.78 to 3.35 Å and 6 Al (2 at 3.01 and 4 at 3.11 Å). Ta2 has 10 Ta (2 at 2.69 to 2.78 and 8 at 3.17 to 3.25 Å) and 4 Al (1 at 2.81, 1 at 2.82 and 2 at 2.86 Å). Ta3 has 9 Ta (2 at 2.62 to 2.65 and 7 at 3.17 to 3.35 Å) and 5 Al (3 at 2.90 and 2 at 2.94 Å). Al1 has 4 Al at 2.73 Å and 8 Ta (4 at 2.90 and 4 at 3.01 Å) [icosahedron]. Al2 has 2 Al at 2.73 and 2.79 Å and 10 Ta at 2.81 to 3.11 Å [icosahedron].", "Formation energy: −0.230 eV per atom, from bcc Ta (space group Im-3m) and fcc Al (space group Fm-3m).", "Magnetism: no moments. No lower state came from starting with parallel spins.", "Band gap (BLYP): none, so it is a metal. The density of states at the Fermi level, averaged over about 0.1 eV, is 0.60 per eV per atom."]}, "run_times": {"this_calculation": ["The learned potential PET-MAD, first guess at the structure, which DFT may not use (30 atoms): 12 s on 4 vCPUs (Intel Xeon).", "BLYP single point, 2 runs (30 atoms): 28 s (72 k-points, light settings) and 45 s (24 k-points, spin-polarised) on 4 vCPUs (Intel Xeon).", "BLYP single point, 3 runs (30 atoms): from 9 s (72 k-points, spin-polarised, light settings) to 18 s (160 k-points) on 16 vCPUs, summing to 41 s.", "BLYP relaxation (30 atoms, 72 k-points, 5 steps): 19 s on 16 vCPUs (Intel Xeon).", "BLYP single point with band energies (30 atoms, 80 k-points, bands at 72 k-points): 36 s on 16 vCPUs (AMD EPYC).", "Together these used 31 vCPU-minutes."]}}